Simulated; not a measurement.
{"formula": "InSbS4", "space_group": "P2/m", "property": "Seebeck coefficient against doping and temperature", "of": {"carriers": "electrons"}, "method": {"name": "Boltzmann equation at a constant relaxation time, on HSE06's bands with spin–orbit coupling, as our own script fitted them to its levels and r²SCAN's", "program": "The DFT code and BoltzTraP2 26.3.1", "known_error": "In our tests on 16 doped crystals with gaps under 1 eV in r²SCAN, it missed 66 measured coefficients by 20 μV/K in the median, and nine in ten by under 70."}, "notes": ["BoltzTraP2 interpolated the bands from 497 k-points that symmetry leaves distinct, and misses further points near the edges by about 2 meV.", "Each mass is that of one parabolic band with as many electrons and the same conductivity or Seebeck coefficient. Those are of the electrons alone, and count the undoped crystal's own among them.", "The values without an axis are for grains of all orientations side by side. In so low a symmetry the axes are the conductivity's principal ones, which are found anew at each doping and temperature.", "While one sign of carrier conducts, the coefficient depends on how the relaxation time changes with energy, and not on its length. The second set of values has scattering in proportion to the density of states, which in doped crystals missed measurements by more, nearly always falling short, and sometimes had the wrong sign.", "The highest power factor is sought among the dopings of 10¹⁷ to 10²¹ per cm³ that give the coefficient the carriers' own sign, and leave the Fermi level within 0.5 eV of the gap.", "Doping only moves the Fermi level in the static crystal's bands, which is crude at 10²¹ per cm³. Phonon drag and polarons are left out, and whether the crystal can be so doped or so heated isn't calculated.", "The remaining notes are on the crystal's structure and ground state.", "Without spin–orbit coupling, a narrow gap in r²SCAN+rVV10 of a compound of Sb, Te, Hg or Tl can be too wide as well as too narrow."], "caution": "Some of these results are doubtful; see the notes after them.", "values": {"net_doping_per_cm3": [1e+18, 1e+19, 1e+20, 1e+21], "seebeck_coefficient_microvolt_per_K": {"300 K": [-486, -289, -109, -33], "600 K": [-568, -370, -182, -63], "900 K": [-606, -426, -234, -91]}, "seebeck_coefficient_with_scattering_by_density_of_states_microvolt_per_K": {"300 K": [-457, -262, -86, -4], "600 K": [-529, -331, -139, -13], "900 K": [-561, -371, -177, -28]}, "seebeck_coefficient_by_axis_microvolt_per_K": {"best conducting": {"300 K": [-484, -287, -106, -29], "600 K": [-562, -365, -175, -56], "900 K": [-609, -417, -225, -81]}, "second": {"300 K": [-487, -290, -111, -42], "600 K": [-575, -378, -192, -80], "900 K": [-601, -442, -253, -111]}, "third": {"300 K": [-490, -295, -118, -20], "600 K": [-574, -377, -186, -39], "900 K": [-601, -421, -226, -59]}}, "conductivity_over_relaxation_time_1e18_per_ohm_m_s": {"300 K": [0.046, 0.46, 4.6, 40], "600 K": [0.046, 0.46, 4.5, 39], "900 K": [0.046, 0.44, 4.4, 38]}, "conductivity_over_relaxation_time_by_axis_1e18_per_ohm_m_s": {"best conducting": {"300 K": [0.081, 0.81, 7.9, 60], "600 K": [0.078, 0.78, 7.6, 58], "900 K": [0.075, 0.73, 7.1, 55]}, "second": {"300 K": [0.04, 0.4, 4.0, 46], "600 K": [0.041, 0.41, 4.1, 46], "900 K": [0.044, 0.42, 4.3, 45]}, "third": {"300 K": [0.017, 0.17, 1.8, 14], "600 K": [0.018, 0.18, 1.8, 14], "900 K": [0.018, 0.17, 1.7, 12]}}, "undoped_seebeck_coefficient_microvolt_per_K": {"600 K": -208, "900 K": -251}, "undoped_seebeck_coefficient_with_scattering_by_density_of_states_microvolt_per_K": {"600 K": -539, "900 K": -479}, "undoped_seebeck_coefficient_by_axis_microvolt_per_K": {"best conducting": {"600 K": 345, "900 K": 72}, "second": {"600 K": -899, "900 K": -611}, "third": {"600 K": -345, "900 K": -241}}, "undoped_conductivity_over_relaxation_time_1e18_per_ohm_m_s": {"600 K": 0.00014, "900 K": 0.0095}, "undoped_conductivity_over_relaxation_time_by_axis_1e18_per_ohm_m_s": {"best conducting": {"600 K": 0.00021, "900 K": 0.013}, "second": {"600 K": 0.00015, "900 K": 0.012}, "third": {"600 K": 4.9e-05, "900 K": 0.0037}}, "undoped_carriers_of_each_sign_per_cm3": {"600 K": 1800000000000000.0, "900 K": 1.5e+17}, "fermi_level_above_the_conduction_band_bottom_eV": {"300 K": [-0.08, -0.02, 0.07, 0.36], "600 K": [-0.22, -0.1, 0.05, 0.35], "900 K": [-0.37, -0.19, 0.01, 0.33]}, "conductivity_mass_in_electron_masses": {"300 K": [0.61, 0.61, 0.61, 0.7], "600 K": [0.62, 0.62, 0.62, 0.72], "900 K": [0.64, 0.64, 0.64, 0.75]}, "seebeck_mass_in_electron_masses": {"300 K": [0.94, 0.93, 0.86, 1.1], "600 K": [0.89, 0.89, 0.88, 1.1], "900 K": [0.91, 0.91, 0.92, 1.1]}, "highest_power_factor_over_relaxation_time_1e10_W_per_m_K2_s": {"300 K": 5.7, "600 K": 16, "900 K": 32}, "doping_at_that_power_factor_per_cm3": {"300 K": 6e+19, "600 K": 3e+20, "900 K": 6e+20}, "seebeck_coefficient_at_that_power_factor_microvolt_per_K": {"300 K": -149, "600 K": -106, "900 K": -114}, "gap_of_these_bands_eV": 1.13}, "structure": {"cell": {"a": 6.381, "b": 3.666, "c": 5.909, "beta": 89.8}, "sites": [["In", "1a", 0, 0, 0], ["Sb", "1e", 0.5, 0.5, 0], ["S", "2m", 0.3423, 0, 0.251], ["S", "2n", 0.1817, 0.5, 0.7544]], "relaxed_in": "r²SCAN+rVV10", "starting_structure": "a calculated one from the Alexandria database"}, "ground_state": {"method": "r²SCAN+rVV10", "program": "dft", "energy_above_hull_meV_per_atom": 66, "magnetic_order": "none"}, "notes_on_the_results": {"notes": ["The bands are r²SCAN's, corrected by a fit to HSE06's own levels at 67 k-points. Near the edges the fit misses a point that is left out of it by about 4 meV, on average.", "The bands have a gap of 1.13 eV, against a gap of 0.59 eV in r²SCAN with spin–orbit coupling.", "Within 0.3 eV of their bottom, the conduction bands have minima at the zone-boundary point k = (0.5, 0.5, 0.5) (one valley) and at Γ (one valley, 0.14 eV higher). Here k is in the reciprocal axes of the conventional cell. Valleys with a barrier of under 15 meV between them count as one.", "The undoped crystal's own electrons and holes change the coefficient by 10 μV/K or more up to 10¹⁸ per cm³ at 900 K, and the second set's often at heavier doping and lower temperature too. Those values hang on the gap, and on giving electrons and holes the same relaxation time.", "The undoped values hang on the gap, and the coefficient above all on the assumption that electrons and holes have the same relaxation time. At 600 K they hold only for a perfect crystal, since a real one's defects can outnumber so few carriers. At 600 K the coefficient can be tens of μV/K off, since the sums count no state over 18 kT from the Fermi level. At 300 K the gap is too wide for the sums to give them."]}, "run_times": {"this_property": ["r²SCAN single point, 2 runs (6 atoms): 7 s (72 k-points) and 11 s (280 k-points) on 4 vCPUs (AMD EPYC).", "r²SCAN single point with band energies (6 atoms, 168 k-points, bands at 253 k-points): 6 s on 16 vCPUs (AMD EPYC).", "r²SCAN single point with band energies, 2 runs (6 atoms, 168 k-points): 6 s (bands at 39 k-points) and 7 s (bands at 10 k-points) on 4 vCPUs (AMD EPYC).", "r²SCAN+SOC single point with band energies, 5 runs (6 atoms, 144 k-points): from 6 s (bands at 20 k-points) to 21 s (bands at 252 k-points) on 16 vCPUs (AMD EPYC), summing to 59 s.", "Gaussian-process model of a hybrid's correction to the bands, 3 runs: 2 to 3 s each on 4 vCPUs (AMD EPYC), summing to 8 s.", "HSE06+SOC single point with band energies, 2 runs (6 atoms, 54 k-points, light settings): 78 s (bands at 20 k-points) and 97 s (bands at 27 k-points) on 16 vCPUs.", "BoltzTraP2, band interpolation and Boltzmann transport (6 atoms, 8 bands, 497 irreducible k-points): 8 s on 4 vCPUs (AMD EPYC).", "BoltzTraP2, band interpolation and search for valleys (6 atoms, 8 bands, 497 irreducible k-points): 5 s on 4 vCPUs (AMD EPYC).", "Together these used 67 vCPU-minutes."]}}